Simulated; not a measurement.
{"material": "amorphous Si₀.₉Ti₀.₁O₁.₇₁N₀.₁₉ on GaN", "family": "amorphous insulators on GaN and silicon carbide", "design": {"channel": "GaN", "host": "Si", "guest": "Ti", "share": 0.1, "nitrogen": 0.1}, "what": "one periodic stack of amorphous Si₀.₉Ti₀.₁O₁.₇₁N₀.₁₉ and GaN(0001), with two interfaces", "formula": "Ga120Ti4H18N128O79Si37", "method": "Quenched from the melt with the learned potential PET-MAD, and partly relaxed in r²SCAN with the channel's inner planes held. The barriers use this stack's line-up, HSE06 edges for the channel, and dielectric-dependent PBE0 edges for the vibrating glass. The channel is two mirrored halves, whose backs are capped with hydrogen and face each other across a gap.", "check_against_measurements": {"summary": "Barriers for holes were compared with 18 photoemission values from three groups, mostly of simple oxides on GaN. A change of insulator within one group's values was 0.63 eV off, against 1.03 eV for predicting no change, but among the metal oxides alone it was hardly better than predicting no change. Barriers for electrons failed the same check (1.6 eV off, no better than no change), and oxynitrides, the interface's own dipole and the other properties are unchecked.", "properties": {"barrier for holes": {"bar": "missed, with an error in a change of 0.63 eV, where 0.5 was allowed and predicting no change gives 1.03", "least_change_taken_as_resolved": "0.65 eV"}}, "failed": {"barrier for electrons": "an error in a change of 1.63 eV, against a bar of 0.50 and 1.60 for predicting no change"}}, "known_limit": "Against 12 measured cases on GaN and SiC, ten of this method's conduction edges were within about 0.8 eV, as often high as low. MgO's was about 3 eV too low, and that of an oxide of Al and Ti 1.5 eV too high. So a change in the barrier for electrons between insulators was no better than predicting none.", "caveats": ["By our own rule, a cell is partly crystallised if its cations' strongest Bragg peak is over half a perfect crystal's. Glassy ones have 0.15 to 0.4 of it, and some lie between.", "The hybrid's gaps of these glasses can miss those of real films by about 2 eV either way. Silica's is 9.9 eV against a measured 8.9 (Afanas'ev and Stesmans, 2000), and MgO's barriers on GaN are 2.3 eV for holes and 0.1 for electrons, against a measured 1.2 and 2.8 (Supardan and colleagues, 2019)."], "against_photoemission": "This very pair wasn't compared. In the check's SiO₂ on GaN, the barrier for holes is within 0.1 eV of the median of 2 series of measurements (whose values span 1.2 eV). Nitrogen moves the valence edge, and this design may miss by another amount.", "quench_ps": 13.8, "partly_crystallised": false, "strongest_bragg_peak_of_the_cations": 0.259, "barriers_ev": {"electrons": 1.679, "holes": 2.582}, "r2scan_gap_at_one_k_point_ev": 1.156, "largest_force_left_ev_angstrom": 0.078, "structure_from_learned_potential": {"lattice_angstrom": [[9.567, 5.524, 0.0], [-9.567, 5.524, 0.0], [0.0, 0.0, 47.37]], "sites_fractional": [["Ga", 0.998, 0.5011, 0.5931], ["Ga", 0.1646, 0.8314, 0.5885], ["Ga", 0.9971, 0.0002, 0.5947], ["Ga", 0.1698, 0.3291, 0.5925], ["Ga", 0.3288, 0.6545, 0.5945], ["Ga", 0.3339, 0.1612, 0.5964], ["Ga", 0.4873, 0.4815, 0.5892], ["Ga", 0.6745, 0.8289, 0.5899], ["Ga", 0.4973, 0.9947, 0.5907], ["Ga", 0.6655, 0.3257, 0.5939], ["Ga", 0.8305, 0.6703, 0.5961], ["Ga", 0.8288, 0.164, 0.5908], ["N", 0.1673, 0.6632, 0.5791], ["N", 0.3322, 0.9971, 0.5778], ["N", 0.1688, 0.1644, 0.5796], ["N", 0.3277, 0.4956, 0.5765], ["N", 0.4989, 0.823, 0.5805], ["N", 0.4992, 0.3206, 0.579], ["N", 0.6586, 0.6509, 0.5783], ["N", 0.8363, 0.0017, 0.5777], ["N", 0.6643, 0.1633, 0.5768], ["N", 0.831, 0.4994, 0.5809], ["N", 0.9939, 0.8324, 0.5789], ["N", 0.0012, 0.3344, 0.5799], ["Ga", 0.1672, 0.6655, 0.5377], ["Ga", 0.3338, 0.0012, 0.5374], ["Ga", 0.1677, 0.1663, 0.5385], ["Ga", 0.3322, 0.4997, 0.5366], ["Ga", 0.4993, 0.8313, 0.5383], ["Ga", 0.4997, 0.3299, 0.538], ["Ga", 0.6662, 0.6638, 0.5375], ["Ga", 0.8349, 0.0011, 0.5372], ["Ga", 0.6664, 0.1669, 0.537], ["Ga", 0.8325, 0.5001, 0.5389], ["Ga", 0.9977, 0.8333, 0.538], ["Ga", 0.0007, 0.3339, 0.5381], ["N", 0.0, 0.5, 0.524], ["N", 0.1667, 0.8333, 0.524], ["N", 0.0, 0.0, 0.524], ["N", 0.1667, 0.3333, 0.524], ["N", 0.3333, 0.6667, 0.524], ["N", 0.3333, 0.1667, 0.524], ["N", 0.5, 0.5, 0.524], ["N", 0.6667, 0.8333, 0.524], ["N", 0.5, 0.0, 0.524], ["N", 0.6667, 0.3333, 0.524], ["N", 0.8333, 0.6667, 0.524], ["N", 0.8333, 0.1667, 0.524], ["Ga", 0.0, 0.5, 0.4827], ["Ga", 0.1667, 0.8333, 0.4827], ["Ga", 0.0, 0.0, 0.4827], ["Ga", 0.1667, 0.3333, 0.4827], ["Ga", 0.3333, 0.6667, 0.4827], ["Ga", 0.3333, 0.1667, 0.4827], ["Ga", 0.5, 0.5, 0.4827], ["Ga", 0.6667, 0.8333, 0.4827], ["Ga", 0.5, 0.0, 0.4827], ["Ga", 0.6667, 0.3333, 0.4827], ["Ga", 0.8333, 0.6667, 0.4827], ["Ga", 0.8333, 0.1667, 0.4827], ["N", 0.1667, 0.6667, 0.4691], ["N", 0.3333, 1.0, 0.4691], ["N", 0.1667, 0.1667, 0.4691], ["N", 0.3333, 0.5, 0.4691], ["N", 0.5, 0.8333, 0.4691], ["N", 0.5, 0.3333, 0.4691], ["N", 0.6667, 0.6667, 0.4691], ["N", 0.8333, 1.0, 0.4691], ["N", 0.6667, 0.1667, 0.4691], ["N", 0.8333, 0.5, 0.4691], ["N", 0.0, 0.8333, 0.4691], ["N", 1.0, 0.3333, 0.4691], ["Ga", 0.1667, 0.6667, 0.4278], ["Ga", 0.3333, 1.0, 0.4278], ["Ga", 0.1667, 0.1667, 0.4278], ["Ga", 0.3333, 0.5, 0.4278], ["Ga", 0.5, 0.8333, 0.4278], ["Ga", 0.5, 0.3333, 0.4278], ["Ga", 0.6667, 0.6667, 0.4278], ["Ga", 0.8333, 1.0, 0.4278], ["Ga", 0.6667, 0.1667, 0.4278], ["Ga", 0.8333, 0.5, 0.4278], ["Ga", 0.0, 0.8333, 0.4278], ["Ga", 1.0, 0.3333, 0.4278], ["N", 0.0, 0.5, 0.4143], ["N", 0.1667, 0.8333, 0.4143], ["N", 0.0, 0.0, 0.4143], ["N", 0.1667, 0.3333, 0.4143], ["N", 0.3333, 0.6667, 0.4143], ["N", 0.3333, 0.1667, 0.4143], ["N", 0.5, 0.5, 0.4143], ["N", 0.6667, 0.8333, 0.4143], ["N", 0.5, 0.0, 0.4143], ["N", 0.6667, 0.3333, 0.4143], ["N", 0.8333, 0.6667, 0.4143], ["N", 0.8333, 0.1667, 0.4143], ["Ga", 0.0, 0.5, 0.373], ["Ga", 0.1667, 0.8333, 0.373], ["Ga", 0.0, 0.0, 0.373], ["Ga", 0.1667, 0.3333, 0.373], ["Ga", 0.3333, 0.6667, 0.373], ["Ga", 0.3333, 0.1667, 0.373], ["Ga", 0.5, 0.5, 0.373], ["Ga", 0.6667, 0.8333, 0.373], ["Ga", 0.5, 0.0, 0.373], ["Ga", 0.6667, 0.3333, 0.373], ["Ga", 0.8333, 0.6667, 0.373], ["Ga", 0.8333, 0.1667, 0.373], ["N", 0.1667, 0.6667, 0.3595], ["N", 0.3333, 1.0, 0.3595], ["N", 0.1667, 0.1667, 0.3595], ["N", 0.3333, 0.5, 0.3595], ["N", 0.5, 0.8333, 0.3595], ["N", 0.5, 0.3333, 0.3595], ["N", 0.6667, 0.6667, 0.3595], ["N", 0.8333, 1.0, 0.3595], ["N", 0.6667, 0.1667, 0.3595], ["N", 0.8333, 0.5, 0.3595], ["N", 0.0, 0.8333, 0.3595], ["N", 1.0, 0.3333, 0.3595], ["H", 0.3333, 1.0, 0.338], ["H", 0.1667, 0.1667, 0.338], ["H", 0.3333, 0.5, 0.338], ["H", 0.5, 0.8333, 0.338], ["H", 0.6667, 0.6667, 0.338], ["H", 0.6667, 0.1667, 0.338], ["H", 0.8333, 0.5, 0.338], ["H", 0.0, 0.8333, 0.338], ["H", 1.0, 0.3333, 0.338], ["Ga", 0.0171, 0.5044, 0.0023], ["Ga", 0.18, 0.8435, 0.0014], ["Ga", 0.0062, 0.013, 0.9996], ["Ga", 0.1688, 0.3519, 0.002], ["Ga", 0.3154, 0.6537, 0.0011], ["Ga", 0.3437, 0.1818, 0.9991], ["Ga", 0.5122, 0.5095, 0.0002], ["Ga", 0.6607, 0.8466, 0.9983], ["Ga", 0.517, 0.9961, 0.9959], ["Ga", 0.6686, 0.3336, 0.0004], ["Ga", 0.8378, 0.6742, 0.0061], ["Ga", 0.8365, 0.169, 0.9987], ["N", 0.1662, 0.6753, 0.0168], ["N", 0.3484, 0.0135, 0.0118], ["N", 0.1739, 0.1798, 0.0124], ["N", 0.3449, 0.5044, 0.0145], ["N", 0.4843, 0.8211, 0.0145], ["N", 0.5103, 0.3446, 0.0147], ["N", 0.6753, 0.6833, 0.0139], ["N", 0.8365, 0.0045, 0.0131], ["N", 0.6716, 0.1673, 0.0129], ["N", 0.8415, 0.5052, 0.0113], ["N", 0.008, 0.8439, 0.0119], ["N", 0.9935, 0.3291, 0.0164], ["Ga", 0.1676, 0.668, 0.0564], ["Ga", 0.3378, 0.0032, 0.0535], ["Ga", 0.1685, 0.1689, 0.0542], ["Ga", 0.3354, 0.5011, 0.0553], ["Ga", 0.4974, 0.832, 0.0547], ["Ga", 0.5008, 0.3345, 0.055], ["Ga", 0.6658, 0.6692, 0.0553], ["Ga", 0.8334, 0.0008, 0.0542], ["Ga", 0.6671, 0.1653, 0.0541], ["Ga", 0.8342, 0.4987, 0.0549], ["Ga", 0.003, 0.8366, 0.0551], ["Ga", 0.9982, 0.3313, 0.0562], ["N", 0.0, 0.5, 0.0683], ["N", 0.1667, 0.8333, 0.0683], ["N", 0.0, 0.0, 0.0683], ["N", 0.1667, 0.3333, 0.0683], ["N", 0.3333, 0.6667, 0.0683], ["N", 0.3333, 0.1667, 0.0683], ["N", 0.5, 0.5, 0.0683], ["N", 0.6667, 0.8333, 0.0683], ["N", 0.5, 0.0, 0.0683], ["N", 0.6667, 0.3333, 0.0683], ["N", 0.8333, 0.6667, 0.0683], ["N", 0.8333, 0.1667, 0.0683], ["Ga", 0.0, 0.5, 0.1097], ["Ga", 0.1667, 0.8333, 0.1097], ["Ga", 0.0, 0.0, 0.1097], ["Ga", 0.1667, 0.3333, 0.1097], ["Ga", 0.3333, 0.6667, 0.1097], ["Ga", 0.3333, 0.1667, 0.1097], ["Ga", 0.5, 0.5, 0.1097], ["Ga", 0.6667, 0.8333, 0.1097], ["Ga", 0.5, 0.0, 0.1097], ["Ga", 0.6667, 0.3333, 0.1097], ["Ga", 0.8333, 0.6667, 0.1097], ["Ga", 0.8333, 0.1667, 0.1097], ["N", 0.1667, 0.6667, 0.1232], ["N", 0.3333, 1.0, 0.1232], ["N", 0.1667, 0.1667, 0.1232], ["N", 0.3333, 0.5, 0.1232], ["N", 0.5, 0.8333, 0.1232], ["N", 0.5, 0.3333, 0.1232], ["N", 0.6667, 0.6667, 0.1232], ["N", 0.8333, 1.0, 0.1232], ["N", 0.6667, 0.1667, 0.1232], ["N", 0.8333, 0.5, 0.1232], ["N", 0.0, 0.8333, 0.1232], ["N", 1.0, 0.3333, 0.1232], ["Ga", 0.1667, 0.6667, 0.1645], ["Ga", 0.3333, 1.0, 0.1645], ["Ga", 0.1667, 0.1667, 0.1645], ["Ga", 0.3333, 0.5, 0.1645], ["Ga", 0.5, 0.8333, 0.1645], ["Ga", 0.5, 0.3333, 0.1645], ["Ga", 0.6667, 0.6667, 0.1645], ["Ga", 0.8333, 1.0, 0.1645], ["Ga", 0.6667, 0.1667, 0.1645], ["Ga", 0.8333, 0.5, 0.1645], ["Ga", 0.0, 0.8333, 0.1645], ["Ga", 1.0, 0.3333, 0.1645], ["N", 0.0, 0.5, 0.178], ["N", 0.1667, 0.8333, 0.178], ["N", 0.0, 0.0, 0.178], ["N", 0.1667, 0.3333, 0.178], ["N", 0.3333, 0.6667, 0.178], ["N", 0.3333, 0.1667, 0.178], ["N", 0.5, 0.5, 0.178], ["N", 0.6667, 0.8333, 0.178], ["N", 0.5, 0.0, 0.178], ["N", 0.6667, 0.3333, 0.178], ["N", 0.8333, 0.6667, 0.178], ["N", 0.8333, 0.1667, 0.178], ["Ga", 0.0, 0.5, 0.2193], ["Ga", 0.1667, 0.8333, 0.2193], ["Ga", 0.0, 0.0, 0.2193], ["Ga", 0.1667, 0.3333, 0.2193], ["Ga", 0.3333, 0.6667, 0.2193], ["Ga", 0.3333, 0.1667, 0.2193], ["Ga", 0.5, 0.5, 0.2193], ["Ga", 0.6667, 0.8333, 0.2193], ["Ga", 0.5, 0.0, 0.2193], ["Ga", 0.6667, 0.3333, 0.2193], ["Ga", 0.8333, 0.6667, 0.2193], ["Ga", 0.8333, 0.1667, 0.2193], ["N", 0.1667, 0.6667, 0.2328], ["N", 0.3333, 1.0, 0.2328], ["N", 0.1667, 0.1667, 0.2328], ["N", 0.3333, 0.5, 0.2328], ["N", 0.5, 0.8333, 0.2328], ["N", 0.5, 0.3333, 0.2328], ["N", 0.6667, 0.6667, 0.2328], ["N", 0.8333, 1.0, 0.2328], ["N", 0.6667, 0.1667, 0.2328], ["N", 0.8333, 0.5, 0.2328], ["N", 0.0, 0.8333, 0.2328], ["N", 1.0, 0.3333, 0.2328], ["H", 0.3333, 1.0, 0.2544], ["H", 0.1667, 0.1667, 0.2544], ["H", 0.3333, 0.5, 0.2544], ["H", 0.5, 0.8333, 0.2544], ["H", 0.6667, 0.6667, 0.2544], ["H", 0.6667, 0.1667, 0.2544], ["H", 0.8333, 0.5, 0.2544], ["H", 0.0, 0.8333, 0.2544], ["H", 1.0, 0.3333, 0.2544], ["O", 0.9692, 0.4665, 0.7364], ["O", 0.4216, 0.5529, 0.7731], ["O", 0.806, 0.4341, 0.8949], ["O", 0.5708, 0.4211, 0.7693], ["O", 0.1234, 0.7794, 0.8039], ["O", 0.3954, 0.8135, 0.9327], ["Si", 0.1846, 0.4946, 0.8569], ["O", 0.5425, 0.2828, 0.9141], ["O", 0.9189, 0.0813, 0.913], ["Si", 0.6231, 0.4718, 0.7324], ["Si", 0.4279, 0.7968, 0.8386], ["O", 0.6602, 0.0602, 0.8047], ["Si", 0.8832, 0.8928, 0.7657], ["O", 0.6692, 0.9, 0.707], ["O", 0.5487, 0.3112, 0.7201], ["O", 0.0302, 0.5272, 0.6345], ["Si", 0.5106, 0.3292, 0.8386], ["O", 0.0658, 0.1139, 0.8648], ["O", 0.1274, 0.4465, 0.6799], ["O", 0.9343, 0.243, 0.9592], ["Si", 0.1394, 0.1348, 0.7881], ["O", 0.0261, 0.6868, 0.8913], ["O", 0.9328, 0.5477, 0.7875], ["Si", 0.6962, 0.1771, 0.8286], ["O", 0.6405, 0.8698, 0.6548], ["O", 0.6415, 0.1168, 0.73], ["N", 0.1405, 0.3147, 0.9309], ["O", 0.4804, 0.1602, 0.7657], ["O", 0.4113, 0.4773, 0.9206], ["Si", 0.5171, 0.1549, 0.7316], ["O", 0.2193, 0.9124, 0.9149], ["O", 0.1444, 0.2146, 0.6813], ["O", 0.2039, 0.8181, 0.9647], ["O", 0.0933, 0.8821, 0.6716], ["O", 0.0457, 0.7256, 0.7462], ["Si", 0.6547, 0.9818, 0.8773], ["O", 0.0801, 0.3011, 0.6351], ["Ti", 0.4013, 0.5768, 0.7344], ["O", 0.0467, 0.4805, 0.8718], ["O", 0.762, 0.7532, 0.6801], ["O", 0.7918, 0.1477, 0.6285], ["Si", 0.0736, 0.4081, 0.9465], ["O", 0.7646, 0.9119, 0.7821], ["Si", 0.0313, 0.1507, 0.655], ["Si", 0.3996, 0.5075, 0.6436], ["O", 0.5292, 0.7912, 0.8142], ["O", 0.7838, 0.8195, 0.6205], ["O", 0.2912, 0.6511, 0.8465], ["Si", 0.954, 0.5964, 0.7239], ["O", 0.5097, 0.009, 0.6285], ["Si", 0.6976, 0.7621, 0.6493], ["N", 0.0451, 0.0368, 0.6339], ["Si", 0.1311, 0.4692, 0.6457], ["O", 0.2527, 0.4318, 0.8783], ["Si", 0.2702, 0.3584, 0.9066], ["Si", 0.0054, 0.2909, 0.8116], ["O", 0.0344, 0.0361, 0.7634], ["Si", 0.5646, 0.5889, 0.932], ["Ti", 0.5102, 0.9225, 0.7273], ["Si", 0.3113, 0.897, 0.9395], ["O", 0.021, 0.4913, 0.9267], ["O", 0.8341, 0.8367, 0.7339], ["Si", 0.6032, 0.2868, 0.783], ["O", 0.9018, 0.7772, 0.7836], ["Si", 0.5029, 0.2232, 0.9462], ["N", 0.6048, 0.2684, 0.8191], ["Si", 0.9346, 0.0074, 0.8849], ["O", 0.5658, 0.6131, 0.6414], ["Si", 0.5669, 0.8779, 0.9358], ["Si", 0.0048, 0.7127, 0.7797], ["Si", 0.4261, 0.4218, 0.7856], ["Ti", 0.0135, 0.6996, 0.6553], ["Si", 0.6222, 0.9107, 0.791], ["O", 0.5783, 0.5561, 0.9644], ["N", 0.2957, 0.575, 0.6329], ["O", 0.31, 0.1034, 0.6339], ["N", 0.6281, 0.9474, 0.9685], ["O", 0.2535, 0.4079, 0.7245], ["O", 0.6737, 0.5633, 0.913], ["O", 0.6502, 0.3018, 0.9628], ["O", 0.0152, 0.0477, 0.9615], ["O", 0.0354, 0.1631, 0.8078], ["O", 0.2712, 0.2153, 0.8978], ["O", 0.5161, 0.8419, 0.8675], ["Si", 0.7098, 0.7677, 0.7112], ["O", 0.526, 0.8834, 0.7636], ["O", 0.8641, 0.6506, 0.6352], ["O", 0.6573, 0.2897, 0.6323], ["O", 0.7479, 0.3155, 0.77], ["O", 0.3705, 0.4601, 0.6764], ["O", 0.8663, 0.2683, 0.828], ["O", 0.3849, 0.912, 0.8293], ["O", 0.354, 0.2084, 0.8472], ["O", 0.376, 0.3851, 0.6218], ["O", 0.6406, 0.995, 0.9108], ["O", 0.8882, 0.0814, 0.6742], ["Si", 0.6549, 0.4234, 0.8977], ["O", 0.3974, 0.7216, 0.7205], ["Si", 0.2178, 0.3752, 0.6914], ["O", 0.4423, 0.0524, 0.9479], ["Si", 0.0952, 0.8538, 0.8917], ["N", 0.1805, 0.9536, 0.8629], ["O", 0.1462, 0.8341, 0.627], ["O", 0.9678, 0.8875, 0.8966], ["O", 0.3787, 0.2361, 0.9617], ["O", 0.6585, 0.1137, 0.8604], ["Si", 0.2204, 0.1258, 0.8682], ["Si", 0.1594, 0.9788, 0.6434], ["Si", 0.7212, 0.0006, 0.6761], ["O", 0.6549, 0.1014, 0.6741], ["O", 0.7891, 0.9638, 0.8689], ["O", 0.5961, 0.4138, 0.8658], ["O", 0.4812, 0.4293, 0.8174], ["O", 0.2795, 0.2814, 0.7792], ["N", 0.583, 0.5994, 0.7236], ["N", 0.1571, 0.4974, 0.9757], ["Si", 0.0019, 0.1547, 0.9412], ["O", 0.2034, 0.0514, 0.8042], ["O", 0.3943, 0.0002, 0.7214], ["Ti", 0.2305, 0.9303, 0.8252], ["O", 0.1397, 0.4057, 0.8283], ["Si", 0.6492, 0.1431, 0.64], ["Si", 0.9738, 0.5236, 0.8961], ["Si", 0.9155, 0.4182, 0.7682], ["O", 0.9986, 0.3453, 0.7803], ["O", 0.5954, 0.7483, 0.929], ["O", 0.9838, 0.6195, 0.6913], ["O", 0.789, 0.5467, 0.7311]]}, "structure_after_r2scan": {"lattice_angstrom": [[9.567, 5.524, 0.0], [-9.567, 5.524, 0.0], [0.0, 0.0, 47.37]], "sites_fractional": [["Ga", 0.997, 0.5006, 0.5927], ["Ga", 0.1631, 0.8322, 0.5886], ["Ga", 0.9958, 0.0016, 0.5945], ["Ga", 0.1736, 0.3313, 0.5923], ["Ga", 0.3255, 0.6543, 0.5941], ["Ga", 0.3313, 0.1613, 0.5962], ["Ga", 0.487, 0.4836, 0.5891], ["Ga", 0.6727, 0.8303, 0.5903], ["Ga", 0.4959, 0.9953, 0.5907], ["Ga", 0.6648, 0.3262, 0.5935], ["Ga", 0.8301, 0.6675, 0.5946], ["Ga", 0.8281, 0.164, 0.5908], ["N", 0.1653, 0.664, 0.5791], ["N", 0.3307, 0.9976, 0.5778], ["N", 0.1677, 0.1643, 0.5794], ["N", 0.3293, 0.4986, 0.576], ["N", 0.4974, 0.8236, 0.5807], ["N", 0.4981, 0.322, 0.5792], ["N", 0.6593, 0.6532, 0.5787], ["N", 0.8348, 0.0018, 0.5777], ["N", 0.6637, 0.1637, 0.5767], ["N", 0.8306, 0.4984, 0.5804], ["N", 0.9924, 0.8331, 0.5788], ["N", 0.0018, 0.3344, 0.5802], ["Ga", 0.167, 0.6659, 0.5376], ["Ga", 0.3336, 0.0013, 0.5374], ["Ga", 0.1674, 0.1663, 0.5383], ["Ga", 0.3324, 0.5001, 0.5363], ["Ga", 0.4992, 0.8315, 0.5383], ["Ga", 0.4995, 0.33, 0.538], ["Ga", 0.6663, 0.6643, 0.5375], ["Ga", 0.8349, 0.0011, 0.5372], ["Ga", 0.6664, 0.1668, 0.5369], ["Ga", 0.8325, 0.4998, 0.5385], ["Ga", 0.9977, 0.8337, 0.5378], ["Ga", 0.0008, 0.3338, 0.5382], ["N", 0.0, 0.5, 0.524], ["N", 0.1667, 0.8333, 0.524], ["N", 0.0, 0.0, 0.524], ["N", 0.1667, 0.3333, 0.524], ["N", 0.3333, 0.6667, 0.524], ["N", 0.3333, 0.1667, 0.524], ["N", 0.5, 0.5, 0.524], ["N", 0.6667, 0.8333, 0.524], ["N", 0.5, 0.0, 0.524], ["N", 0.6667, 0.3333, 0.524], ["N", 0.8333, 0.6667, 0.524], ["N", 0.8333, 0.1667, 0.524], ["Ga", 0.0, 0.5, 0.4827], ["Ga", 0.1667, 0.8333, 0.4827], ["Ga", 0.0, 0.0, 0.4827], ["Ga", 0.1667, 0.3333, 0.4827], ["Ga", 0.3333, 0.6667, 0.4827], ["Ga", 0.3333, 0.1667, 0.4827], ["Ga", 0.5, 0.5, 0.4827], ["Ga", 0.6667, 0.8333, 0.4827], ["Ga", 0.5, 0.0, 0.4827], ["Ga", 0.6667, 0.3333, 0.4827], ["Ga", 0.8333, 0.6667, 0.4827], ["Ga", 0.8333, 0.1667, 0.4827], ["N", 0.1667, 0.6667, 0.4691], ["N", 0.3333, 1.0, 0.4691], ["N", 0.1667, 0.1667, 0.4691], ["N", 0.3333, 0.5, 0.4691], ["N", 0.5, 0.8333, 0.4691], ["N", 0.5, 0.3333, 0.4691], ["N", 0.6667, 0.6667, 0.4691], ["N", 0.8333, 1.0, 0.4691], ["N", 0.6667, 0.1667, 0.4691], ["N", 0.8333, 0.5, 0.4691], ["N", 0.0, 0.8333, 0.4691], ["N", 1.0, 0.3333, 0.4691], ["Ga", 0.1667, 0.6667, 0.4278], ["Ga", 0.3333, 1.0, 0.4278], ["Ga", 0.1667, 0.1667, 0.4278], ["Ga", 0.3333, 0.5, 0.4278], ["Ga", 0.5, 0.8333, 0.4278], ["Ga", 0.5, 0.3333, 0.4278], ["Ga", 0.6667, 0.6667, 0.4278], ["Ga", 0.8333, 1.0, 0.4278], ["Ga", 0.6667, 0.1667, 0.4278], ["Ga", 0.8333, 0.5, 0.4278], ["Ga", 0.0, 0.8333, 0.4278], ["Ga", 1.0, 0.3333, 0.4278], ["N", 0.0, 0.5, 0.4143], ["N", 0.1667, 0.8333, 0.4143], ["N", 0.0, 0.0, 0.4143], ["N", 0.1667, 0.3333, 0.4143], ["N", 0.3333, 0.6667, 0.4143], ["N", 0.3333, 0.1667, 0.4143], ["N", 0.5, 0.5, 0.4143], ["N", 0.6667, 0.8333, 0.4143], ["N", 0.5, 0.0, 0.4143], ["N", 0.6667, 0.3333, 0.4143], ["N", 0.8333, 0.6667, 0.4143], ["N", 0.8333, 0.1667, 0.4143], ["Ga", 0.0, 0.5, 0.373], ["Ga", 0.1667, 0.8333, 0.373], ["Ga", 0.0, 0.0, 0.373], ["Ga", 0.1667, 0.3333, 0.373], ["Ga", 0.3333, 0.6667, 0.373], ["Ga", 0.3333, 0.1667, 0.373], ["Ga", 0.5, 0.5, 0.373], ["Ga", 0.6667, 0.8333, 0.373], ["Ga", 0.5, 0.0, 0.373], ["Ga", 0.6667, 0.3333, 0.373], ["Ga", 0.8333, 0.6667, 0.373], ["Ga", 0.8333, 0.1667, 0.373], ["N", 0.1667, 0.6667, 0.3595], ["N", 0.3333, 1.0, 0.3595], ["N", 0.1667, 0.1667, 0.3595], ["N", 0.3333, 0.5, 0.3595], ["N", 0.5, 0.8333, 0.3595], ["N", 0.5, 0.3333, 0.3595], ["N", 0.6667, 0.6667, 0.3595], ["N", 0.8333, 1.0, 0.3595], ["N", 0.6667, 0.1667, 0.3595], ["N", 0.8333, 0.5, 0.3595], ["N", 0.0, 0.8333, 0.3595], ["N", 1.0, 0.3333, 0.3595], ["H", 0.3333, 1.0, 0.338], ["H", 0.1667, 0.1667, 0.338], ["H", 0.3333, 0.5, 0.338], ["H", 0.5, 0.8333, 0.338], ["H", 0.6667, 0.6667, 0.338], ["H", 0.6667, 0.1667, 0.338], ["H", 0.8333, 0.5, 0.338], ["H", 0.0, 0.8333, 0.338], ["H", 1.0, 0.3333, 0.338], ["Ga", 0.016, 0.5036, 0.0021], ["Ga", 0.1793, 0.8419, 0.0015], ["Ga", 0.004, 0.0124, 0.9992], ["Ga", 0.1678, 0.352, 0.0017], ["Ga", 0.3149, 0.6553, 0.0006], ["Ga", 0.341, 0.1814, 0.9991], ["Ga", 0.5081, 0.5091, 0.9998], ["Ga", 0.6557, 0.8439, 0.9972], ["Ga", 0.5127, 0.9923, 0.9956], ["Ga", 0.6656, 0.3316, 0.9998], ["Ga", 0.8374, 0.6733, 0.0058], ["Ga", 0.837, 0.1703, 0.9992], ["N", 0.1647, 0.6735, 0.0169], ["N", 0.3469, 0.0135, 0.0117], ["N", 0.1714, 0.1792, 0.0123], ["N", 0.3423, 0.5047, 0.0146], ["N", 0.484, 0.8212, 0.0149], ["N", 0.5085, 0.3449, 0.0143], ["N", 0.6739, 0.6813, 0.0131], ["N", 0.833, 0.0024, 0.0125], ["N", 0.6694, 0.1656, 0.0124], ["N", 0.8396, 0.5032, 0.0111], ["N", 0.0076, 0.8437, 0.0116], ["N", 0.9935, 0.3294, 0.0166], ["Ga", 0.1676, 0.6677, 0.0565], ["Ga", 0.3378, 0.0032, 0.0535], ["Ga", 0.1682, 0.1691, 0.0541], ["Ga", 0.3351, 0.5012, 0.0553], ["Ga", 0.4972, 0.8318, 0.0548], ["Ga", 0.5006, 0.3348, 0.0548], ["Ga", 0.6654, 0.6692, 0.0548], ["Ga", 0.8326, 0.0003, 0.054], ["Ga", 0.6666, 0.165, 0.054], ["Ga", 0.834, 0.4984, 0.0548], ["Ga", 0.0031, 0.8366, 0.0549], ["Ga", 0.9985, 0.3315, 0.0563], ["N", 0.0, 0.5, 0.0683], ["N", 0.1667, 0.8333, 0.0683], ["N", 0.0, 0.0, 0.0683], ["N", 0.1667, 0.3333, 0.0683], ["N", 0.3333, 0.6667, 0.0683], ["N", 0.3333, 0.1667, 0.0683], ["N", 0.5, 0.5, 0.0683], ["N", 0.6667, 0.8333, 0.0683], ["N", 0.5, 0.0, 0.0683], ["N", 0.6667, 0.3333, 0.0683], ["N", 0.8333, 0.6667, 0.0683], ["N", 0.8333, 0.1667, 0.0683], ["Ga", 0.0, 0.5, 0.1097], ["Ga", 0.1667, 0.8333, 0.1097], ["Ga", 0.0, 0.0, 0.1097], ["Ga", 0.1667, 0.3333, 0.1097], ["Ga", 0.3333, 0.6667, 0.1097], ["Ga", 0.3333, 0.1667, 0.1097], ["Ga", 0.5, 0.5, 0.1097], ["Ga", 0.6667, 0.8333, 0.1097], ["Ga", 0.5, 0.0, 0.1097], ["Ga", 0.6667, 0.3333, 0.1097], ["Ga", 0.8333, 0.6667, 0.1097], ["Ga", 0.8333, 0.1667, 0.1097], ["N", 0.1667, 0.6667, 0.1232], ["N", 0.3333, 1.0, 0.1232], ["N", 0.1667, 0.1667, 0.1232], ["N", 0.3333, 0.5, 0.1232], ["N", 0.5, 0.8333, 0.1232], ["N", 0.5, 0.3333, 0.1232], ["N", 0.6667, 0.6667, 0.1232], ["N", 0.8333, 1.0, 0.1232], ["N", 0.6667, 0.1667, 0.1232], ["N", 0.8333, 0.5, 0.1232], ["N", 0.0, 0.8333, 0.1232], ["N", 1.0, 0.3333, 0.1232], ["Ga", 0.1667, 0.6667, 0.1645], ["Ga", 0.3333, 1.0, 0.1645], ["Ga", 0.1667, 0.1667, 0.1645], ["Ga", 0.3333, 0.5, 0.1645], ["Ga", 0.5, 0.8333, 0.1645], ["Ga", 0.5, 0.3333, 0.1645], ["Ga", 0.6667, 0.6667, 0.1645], ["Ga", 0.8333, 1.0, 0.1645], ["Ga", 0.6667, 0.1667, 0.1645], ["Ga", 0.8333, 0.5, 0.1645], ["Ga", 0.0, 0.8333, 0.1645], ["Ga", 1.0, 0.3333, 0.1645], ["N", 0.0, 0.5, 0.178], ["N", 0.1667, 0.8333, 0.178], ["N", 0.0, 0.0, 0.178], ["N", 0.1667, 0.3333, 0.178], ["N", 0.3333, 0.6667, 0.178], ["N", 0.3333, 0.1667, 0.178], ["N", 0.5, 0.5, 0.178], ["N", 0.6667, 0.8333, 0.178], ["N", 0.5, 0.0, 0.178], ["N", 0.6667, 0.3333, 0.178], ["N", 0.8333, 0.6667, 0.178], ["N", 0.8333, 0.1667, 0.178], ["Ga", 0.0, 0.5, 0.2193], ["Ga", 0.1667, 0.8333, 0.2193], ["Ga", 0.0, 0.0, 0.2193], ["Ga", 0.1667, 0.3333, 0.2193], ["Ga", 0.3333, 0.6667, 0.2193], ["Ga", 0.3333, 0.1667, 0.2193], ["Ga", 0.5, 0.5, 0.2193], ["Ga", 0.6667, 0.8333, 0.2193], ["Ga", 0.5, 0.0, 0.2193], ["Ga", 0.6667, 0.3333, 0.2193], ["Ga", 0.8333, 0.6667, 0.2193], ["Ga", 0.8333, 0.1667, 0.2193], ["N", 0.1667, 0.6667, 0.2328], ["N", 0.3333, 1.0, 0.2328], ["N", 0.1667, 0.1667, 0.2328], ["N", 0.3333, 0.5, 0.2328], ["N", 0.5, 0.8333, 0.2328], ["N", 0.5, 0.3333, 0.2328], ["N", 0.6667, 0.6667, 0.2328], ["N", 0.8333, 1.0, 0.2328], ["N", 0.6667, 0.1667, 0.2328], ["N", 0.8333, 0.5, 0.2328], ["N", 0.0, 0.8333, 0.2328], ["N", 1.0, 0.3333, 0.2328], ["H", 0.3333, 1.0, 0.2544], ["H", 0.1667, 0.1667, 0.2544], ["H", 0.3333, 0.5, 0.2544], ["H", 0.5, 0.8333, 0.2544], ["H", 0.6667, 0.6667, 0.2544], ["H", 0.6667, 0.1667, 0.2544], ["H", 0.8333, 0.5, 0.2544], ["H", 0.0, 0.8333, 0.2544], ["H", 1.0, 0.3333, 0.2544], ["O", 0.9483, 0.4627, 0.7352], ["O", 0.4003, 0.5456, 0.7746], ["O", 0.7939, 0.4302, 0.8948], ["O", 0.5532, 0.4181, 0.7697], ["O", 0.1047, 0.7741, 0.8039], ["O", 0.3887, 0.819, 0.9274], ["Si", 0.1706, 0.4902, 0.8562], ["O", 0.5304, 0.2806, 0.9136], ["O", 0.9157, 0.078, 0.9125], ["Si", 0.6024, 0.4686, 0.7326], ["Si", 0.4158, 0.7952, 0.8394], ["O", 0.6456, 0.0567, 0.8053], ["Si", 0.8641, 0.8859, 0.7664], ["O", 0.6521, 0.8985, 0.7086], ["O", 0.5251, 0.3069, 0.7207], ["O", 0.0204, 0.5266, 0.6342], ["Si", 0.4981, 0.3249, 0.839], ["O", 0.057, 0.1035, 0.8639], ["O", 0.1195, 0.4502, 0.6802], ["O", 0.929, 0.2395, 0.9589], ["Si", 0.1221, 0.1299, 0.7891], ["O", 0.0155, 0.6796, 0.8915], ["O", 0.9152, 0.5407, 0.7869], ["Si", 0.6848, 0.1785, 0.8283], ["O", 0.6106, 0.8603, 0.6572], ["O", 0.6187, 0.1126, 0.7296], ["N", 0.1332, 0.3134, 0.9299], ["O", 0.4618, 0.1564, 0.7664], ["O", 0.4019, 0.4806, 0.9159], ["Si", 0.4943, 0.1506, 0.7321], ["O", 0.1906, 0.9035, 0.9185], ["O", 0.1241, 0.2103, 0.6827], ["O", 0.2194, 0.8101, 0.9661], ["O", 0.0896, 0.8837, 0.6718], ["O", 0.0251, 0.7211, 0.7462], ["Si", 0.6493, 0.9889, 0.8769], ["O", 0.0647, 0.2967, 0.6366], ["Ti", 0.3825, 0.5762, 0.736], ["O", 0.0332, 0.4725, 0.8721], ["O", 0.7391, 0.7472, 0.6808], ["O", 0.7847, 0.1422, 0.6283], ["Si", 0.0666, 0.4047, 0.9465], ["O", 0.746, 0.9061, 0.7826], ["Si", 0.0158, 0.1452, 0.6555], ["Si", 0.3848, 0.4999, 0.6429], ["O", 0.5131, 0.7858, 0.8147], ["O", 0.7686, 0.828, 0.6229], ["O", 0.2831, 0.6503, 0.8493], ["Si", 0.9336, 0.5939, 0.7234], ["O", 0.505, 0.0139, 0.6284], ["Si", 0.6753, 0.7599, 0.6501], ["N", 0.0396, 0.0378, 0.6341], ["Si", 0.1181, 0.4656, 0.6459], ["O", 0.2306, 0.4106, 0.8751], ["Si", 0.258, 0.3535, 0.9048], ["Si", 0.9926, 0.2952, 0.8102], ["O", 0.0163, 0.0284, 0.7648], ["Si", 0.5496, 0.5897, 0.9301], ["Ti", 0.4883, 0.9175, 0.728], ["Si", 0.3043, 0.8952, 0.9387], ["O", 0.0085, 0.4846, 0.927], ["O", 0.8162, 0.8323, 0.7345], ["Si", 0.587, 0.2845, 0.7829], ["O", 0.8798, 0.7676, 0.7839], ["Si", 0.4941, 0.2221, 0.9458], ["N", 0.5924, 0.2677, 0.8188], ["Si", 0.9243, 0.0026, 0.8841], ["O", 0.5508, 0.6082, 0.6405], ["Si", 0.5572, 0.8772, 0.9337], ["Si", 0.9847, 0.7056, 0.7798], ["Si", 0.4071, 0.4146, 0.7863], ["Ti", 0.0057, 0.7014, 0.6549], ["Si", 0.6049, 0.9065, 0.7916], ["O", 0.5476, 0.5617, 0.9632], ["N", 0.2818, 0.5678, 0.6323], ["O", 0.3052, 0.1036, 0.6339], ["N", 0.61, 0.9342, 0.9672], ["O", 0.2429, 0.4071, 0.7246], ["O", 0.6636, 0.5602, 0.9139], ["O", 0.6421, 0.3017, 0.9622], ["O", 0.0116, 0.046, 0.961], ["O", 0.0235, 0.1675, 0.8083], ["O", 0.2591, 0.2085, 0.8979], ["O", 0.5096, 0.8503, 0.8674], ["Si", 0.6901, 0.764, 0.712], ["O", 0.508, 0.8796, 0.7643], ["O", 0.8598, 0.6557, 0.634], ["O", 0.6597, 0.2938, 0.632], ["O", 0.7289, 0.3105, 0.769], ["O", 0.3548, 0.4495, 0.6755], ["O", 0.8538, 0.2723, 0.8266], ["O", 0.3688, 0.9058, 0.8286], ["O", 0.346, 0.1977, 0.8481], ["O", 0.3604, 0.3788, 0.6207], ["O", 0.64, 0.0028, 0.9104], ["O", 0.8699, 0.0657, 0.6741], ["Si", 0.6439, 0.4218, 0.8977], ["O", 0.3782, 0.7187, 0.7206], ["Si", 0.2042, 0.3727, 0.6915], ["O", 0.4325, 0.052, 0.9466], ["Si", 0.0792, 0.8455, 0.8926], ["N", 0.1729, 0.9449, 0.8645], ["O", 0.1405, 0.8356, 0.6271], ["O", 0.9479, 0.8752, 0.895], ["O", 0.3715, 0.2362, 0.9617], ["O", 0.6519, 0.1207, 0.8604], ["Si", 0.2113, 0.1169, 0.8687], ["Si", 0.1542, 0.9804, 0.6435], ["Si", 0.7038, 0.995, 0.6771], ["O", 0.6494, 0.1051, 0.6742], ["O", 0.7818, 0.969, 0.8679], ["O", 0.5851, 0.4141, 0.8658], ["O", 0.4606, 0.4197, 0.8182], ["O", 0.2636, 0.2723, 0.779], ["N", 0.562, 0.597, 0.7246], ["N", 0.1542, 0.4956, 0.9751], ["Si", 0.9975, 0.1527, 0.9407], ["O", 0.182, 0.0461, 0.8067], ["O", 0.3722, 0.995, 0.7223], ["Ti", 0.2132, 0.9223, 0.8257], ["O", 0.1264, 0.4193, 0.8256], ["Si", 0.6464, 0.1453, 0.64], ["Si", 0.9616, 0.5164, 0.8964], ["Si", 0.8965, 0.4128, 0.7669], ["O", 0.9806, 0.3391, 0.7782], ["O", 0.586, 0.7496, 0.925], ["O", 0.966, 0.6201, 0.691], ["O", 0.7678, 0.5424, 0.7305]]}, "definitions": "The barrier for holes is the channel's valence edge less the insulator's, and that for electrons is the insulator's conduction edge less the channel's. By our own rule, the glass's valence edge passes over one filled level for every 20 anions, which in oxides usually puts it 0.2 to 0.7 eV under the highest, and with nitrogen can put it further. Its conduction edge passes over up to as many empty levels that are spread over fewer than ten atoms.", "run_times": ["r²SCAN and HSE06 on the channel's crystal (4 atoms): 11 s on 16 vCPUs (Intel Xeon).", "melt, quench and vibrations of the glass with PET-MAD, 6 runs (116 atoms): 2,760 to 3,113 s each on 4 vCPUs (AMD EPYC).", "r²SCAN relaxation of the glass in the DFT code, 6 runs (116 atoms): 142 to 260 s each on 16 vCPUs (AMD EPYC).", "levels of the glass in the DFT code, once with HSE06 and twice with dielectric-dependent PBE0, 6 runs (116 atoms): 180 to 379 s each on 16 vCPUs (AMD EPYC, Intel Xeon).", "melt and quench of the insulator on the channel with PET-MAD, 10 runs (296 atoms): 544 to 1,704 s each on 16 vCPUs (AMD EPYC, Intel Xeon).", "r²SCAN relaxation of the stack in the DFT code, 10 runs (386 atoms): 368 to 1,121 s each on 16 vCPUs (AMD EPYC, Intel Xeon)."]}